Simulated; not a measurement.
{"film": "amorphous In–Al oxide (In:Al = 2:1)", "defect": "an oxygen vacancy", "series": "Oxygen vacancies in amorphous In–Al oxide (In:Al = 2:1), from site to site", "method": "Plane-wave PAW DFT in our DFT code, at the one k-point (¼, ¼, ¼) and at the film's own fixed lattice. r²SCAN found the structures, with the middle of a smooth cutoff at 330 eV in the searches and then at 540 eV. HSE06, DD-PBE0 and HISS are single points at those structures, at 510 eV. DD-PBE0 has 1/ε∞ = 0.284 of exact exchange, by the film's calculated ε∞, and HISS is a double range-separated hybrid. An even number of electrons was relaxed without spin, and then tested for a lower magnetic state in r²SCAN, but in the hybrids only at saddles with a narrow gap. \"HSE06, relaxed\" is no single point, but has each structure converged again in HSE06. At each charge DFT relaxed starting structures about the site, and for a full shell that stayed there a learned potential proposed more. The lowest form at the site was taken, which needn't be the lowest in the cell. Where hops were searched, it then settled, step by step, into any lower minimum that it reaches with its electrons kept, either over less than 0.2 eV or, if that minimum is no hop away, by a way no higher than its lowest hop. Values are for the settled form unless they say otherwise. A vacancy lies at that O site of the perfect film which is left over when all O are matched to those by the least movement, so it can move while trapped electrons stay on some of the same metals. An ionised one often settles at another site, and its main level then includes that move. Annealing, which wasn't done, would let an ionised one find lower sites and the glass close up further about it, and so raise its levels. Where no other start held two electrons, some moved metals or an O by 1 to 3 Å to make room for them, and how fast such a form arises is unknown. A formation energy has the Fermi level at the conduction edge, counts O from ½O₂ and H from ½H₂ at rest, and has Kumagai and Oba's correction for a charge's images. A level (q/q′) is the Fermi level at which those charges tie. Levels are counted from the same method's conduction edge in the perfect cell, with its atoms at rest, so a negative one is in the gap and a positive one in the band. That edge is at Γ, from a 2×2×2 mesh. Electrons that spread over more than a quarter of the atoms are the band's, and give no value. Atoms' shares and charges, lengths and harmonic wavenumbers are r²SCAN's. A free energy adds the ideal gas and three modes for each atom that comes or goes, and no other change in the film's vibrations or edges. To see whether the glass itself had relaxed, each full shell's form was undone, with any missing O put back in the best of up to 25 holes. A form one hop away wasn't, and may include such a gain. It's the end of one of the lowest few hops, and others may end lower. A metal counts as bonded to O and to H within 2.65 and 2.45 Å for In and 2.35 and 2.2 Å for Al. A bond to O is broken or made if it passes that by 0.15 Å on both sides. Coordinates are in Å from the O, the vacant site, the H or the middle of two H.", "film's_making": "The film is modelled by 6 cubic and periodic cells of 150 atoms, with no surface and no hydrogen of their own. They're fully oxidised (In at +3, Al at +3), so no cation dopes them, and they have no carriers. A learned potential cooled each from a melt, at 30 K/ps from 1,900 to 700 K, at no pressure. Its cations began mixed at random, and cells so small can't show whether they would separate. r²SCAN relaxed the cells to zero pressure, though a cube keeps a shear stress, mostly of 1 to 2 GPa, and aged them: it put a vacancy (neutral, and +2) or a proton at each O, or a hydride beside each metal atom, relaxed, undid that and relaxed again, and kept forms that were over 0.04 eV lower with no O–O or metal–metal bond. A wider search can still find lower ones. A sputtered or ALD film isn't made so, and its structure may differ.", "known_errors": "A random sample of defects was repeated, across some tens of amorphous oxides of In or Sn with various other cations. At the same structures, 34 r²SCAN levels differed in VASP by 0.03 eV, and 70 formation energies by 0.05 (root mean squares; 2 and 4% of the gap). From each method's conduction edge, 136 levels lay on average 0.53 eV higher in r²SCAN than in the RPA with G₀W₀'s edge, and 0.38 higher in HSE06 (20 and 14% of G₀W₀'s gap). DD-PBE0's and HISS's differed from the RPA's by 2 and 4% of it (root mean squares), though their gaps are 19 and 23% wider. None of those was a one-electron level, or that of a hydroxyl's own search. The following tests are of the same methods in amorphous In–Ga–Zn oxides, and not in this film. At 34 sites r²SCAN's search was repeated with twice the effort and another seed. Of their 60 forms, 49 kept their energy within 0.05 eV. Seven came out lower, by up to 0.4 eV (about 30% of r²SCAN's gap), and four higher, by up to 0.75. Forms in five compositions were relaxed again in cells eight times as large, in r²SCAN at the lower cutoff and with no new search. Some bare vacancies then gave their electrons to the band, and fell by 0.4 to 1.5 eV (30% of r²SCAN's gap or more), so the small cell can hold forms that a film wouldn't. They were all three neutral ones whose filled level lay within 0.3 eV of the conduction edge, three of 13 from there to 0.7, and seven of nine at +1 within 0.6, but none of 13 deeper forms. With electrons kept at the defect, 39 levels moved by 0.05 eV (root mean square; 4% of that gap), and 81 formation energies by 0.06, but 20 others, in which more than five atoms move over 0.5 Å, by 0.18 (15%). Where the ionised vacancy barely stays at its site, how far it settles depends on the search. ", "lab_check": "Nothing that this method gives for defects in this film has been checked against measurements. Against six measured amorphous oxides with Sn or Mg, HSE06's gaps were on average 31% too narrow, and HISS's and DD-PBE0's 12 and 15% off (root mean squares). What follows is of the same method in oxides of In, Ga and Zn alone. We found no measured thermodynamic level or formation energy of this defect in an amorphous film, so those and their trends with composition are unchecked. In crystalline ZnO, each method makes the vacancy deep, with no stable +1 charge, as is observed. Its filled level's depth there was 32% (1.0 eV) less than its absorption peak's energy in HSE06, which misses our bar of 0.8 eV, and 9 to 11% less in DD-PBE0 and HISS. With no bar set, 53 neutral vacancies' filled levels in amorphous InGaZnO₄ were compared with the mean optical depths of states in two sorts of transistor, which were put down to vacancies only by comparison with DFT. On average HSE06's were 17 and 31% too shallow, DD-PBE0's 36 and 13% too deep, and HISS's within 15%. HSE06's gap of amorphous InGaZnO₄ is 21% under measured ones, and DD-PBE0's and HISS's are 8 to 9% over.", "cell": {"atoms": "In40 Al20 O90", "side_Å": 12.38, "film's_density_g/cm³": 5.73}, "site": "cell 2, site 83 (In4), an O that was chosen at random, apart from its cell's others", "that_O_in_the_perfect_film": {"its_metals_(and_how_many_O_each_has)": "In at 2.14 Å (5 O), In at 2.15 Å (5 O), In at 2.22 Å (5 O), In at 2.32 Å (6 O)", "Bader_charge_e": -1.28, "electron's_potential_energy_over_the_mean_at_O_eV": 0.01, "atoms_within_3.5_Å_xyz": "O 0.00 0.00 0.00; In -1.30 1.21 -1.20; In -0.38 0.31 2.10; In 2.21 0.17 0.23; In -1.27 -1.94 -0.08; O 1.41 1.46 1.70; O 0.74 -2.47 0.88; O -2.30 -0.60 -1.36; O -2.08 -1.00 1.67; O 2.36 -1.45 -1.03; O -0.67 3.11 -0.07; O -0.02 1.57 -2.82; O -1.94 1.72 2.08; O 2.58 1.94 -0.82"}, "cell's_gap_eV": {"r²SCAN": 1.63, "HSE06": 2.62, "DD-PBE0": 3.65, "HISS": 3.57, "HSE06, relaxed": 2.62}, "calculated_static_permittivity_in_the_correction": 13.7, "charges": [{"charge": "+2", "starting_structures": "27, of which 1 went to another place or bonding", "film's_change": {"furthest_move": "In by 0.59 Å", "move_over_0.5_Å": "1 In", "bonds_broken": "1 In–O", "bonds_made": "3 In–O"}, "atoms_within_3.5_Å_xyz": "In -1.42 1.35 -1.31; O -1.89 -0.62 -1.27; O 1.30 1.20 1.60; In -0.41 0.31 2.45; In -1.40 -2.18 0.07; O 0.62 -2.37 0.91; O 2.15 -1.26 -1.00; O -1.95 -0.92 1.68; In 2.69 0.06 0.55; O -0.63 2.88 -0.04; O 0.01 1.57 -2.80; O 2.69 1.82 -0.69; O -1.92 1.72 2.20; Al 2.16 -2.62 0.10", "formation_energy_eV": {"r²SCAN": 3.24, "HSE06": 3.34, "DD-PBE0": 4.27, "HISS": 4.45, "HSE06, relaxed": 3.39}, "of_which_the_images'_correction_in_r²SCAN_eV": 0.4, "a_lower_form_one_hop_away": {"hop": "the vacancy moves", "barrier_in_r²SCAN_eV": 0.8, "formation_energy_eV": {"r²SCAN": 2.9, "HSE06": 2.89, "DD-PBE0": 3.78, "HISS": 3.83, "HSE06, relaxed": 2.94}}}, {"charge": "+1", "starting_structures": "4, of which 4 gave electrons to the conduction band", "no_form": "r²SCAN found none here, and the hybrids weren't tried."}, {"charge": "0", "starting_structures": "35, of which 3 gave electrons to the conduction band", "trapped_electrons": {"of_the_highest_filled_level": "In with 4 O has 18% (and gains 0.48 e), In with 4 O has 17% (and gains 0.52 e)", "closest_of_those_metals": "In–In at 3.00 Å, against 3.54 in the perfect film"}, "film's_change": {"furthest_move": "In by 0.54 Å", "move_over_0.5_Å": "1 In", "bonds_made": "2 In–O"}, "atoms_within_3.5_Å_xyz": "In -0.41 0.22 1.69; In -1.19 1.15 -1.05; O -2.05 -0.74 -1.38; O 0.60 -2.40 0.83; O 1.44 1.40 1.69; In -1.49 -2.21 -0.02; In 2.64 0.12 0.54; O 2.19 -1.24 -1.01; O -2.18 -1.04 1.60; O 0.04 1.56 -2.76; O -0.61 3.21 0.01; O -1.89 1.71 2.16; O 2.69 1.87 -0.71; Al 2.18 -2.60 0.09", "trapped_electrons'_Kohn–Sham_level_eV": {"r²SCAN": -0.51, "HSE06": -0.97, "DD-PBE0": -1.83, "HISS": -1.37, "HSE06, relaxed": -1.15}, "formation_energy_eV": {"r²SCAN": 3.47, "HSE06": 3.25, "DD-PBE0": 3.34, "HISS": 3.75, "HSE06, relaxed": 3.24}}], "level_(+2/0)_from_the_conduction_edge_eV": {"r²SCAN": 0.12, "HSE06": -0.05, "DD-PBE0": -0.46, "HISS": -0.35, "HSE06, relaxed": -0.07}, "that_level_with_the_lower_forms_one_hop_away_eV": {"r²SCAN": 0.28, "HSE06": 0.18, "DD-PBE0": -0.22, "HISS": -0.04, "HSE06, relaxed": 0.15}, "stable_charge_at_the_conduction_edge,_before_any_hop": {"r²SCAN": "+2", "HSE06": "0", "DD-PBE0": "0", "HISS": "0", "HSE06, relaxed": "0"}, "those_methods_agree_on_it": false, "notes": ["At charge 0, r²SCAN's search found a way under 0.2 eV high on which it gives electrons to the conduction band.", "In HSE06 and relaxed HSE06, the other charge is the stable one after that hop."], "note_on_the_runs": "A run of rough relaxations has up to four, with the time of all and the steps of the longest.", "run_times": ["rough r²SCAN relaxations of a search, in our DFT code, 23 runs (149 to 150 atoms): 47 to 1,229 s each on 4 vCPUs (AMD EPYC, AMD EPYC 9755, Intel Xeon).", "relaxations with a learned potential, and not DFT, 2 runs (149 atoms): 5 to 6 s each on one shared H100.", "r²SCAN relaxation and single point, in our DFT code, 3 runs (149 to 150 atoms): 172 to 296 s each on 8 vCPUs (AMD EPYC 9755, Intel Xeon).", "single points in HSE06, DD-PBE0, HISS, with the search for lower states, in our DFT code, 3 runs (149 to 150 atoms): 37 to 69 s each on one H100.", "HSE06 relaxation and single point, in our DFT code, 3 runs (149 to 150 atoms): 21 to 25 s each on one H100.", "the molecule O₂ in each method, in our DFT code (2 atoms): 44 s on one H200.", "r²SCAN force constants by finite differences, in our DFT code (150 atoms): 211 s on 8 vCPUs (AMD EPYC 9755).", "single points in r²SCAN, HSE06, DD-PBE0, HISS, with the search for lower states, in our DFT code (150 atoms): 88 s on one H100.", "single points in HSE06, with the search for lower states, in our DFT code (150 atoms): 33 s on one H100."]}